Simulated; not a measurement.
{"formula": "SrEuNiWO6", "space_group": "F-43m", "property": "relaxed structure and formation energy", "method": {"name": "r²SCAN+U (U = 2.4 eV on Ni and 3 eV on W)", "program": "dft", "known_error": "On oxides and halides with a U in our tests, it missed measured formation enthalpies by 0.03 eV per atom and volumes by 1% on average. Its competing phases and elements may have used any of our builds. Put on one zero, their energies agreed within 0.13 meV per atom in nine of ten, but about one magnetic run in fifty ended in another state."}, "notes": ["A learned potential took the relaxation's first steps, and DFT finished it. No distortion of lower symmetry was looked for, except any that an order of spins or orbitals brings, so the crystal may be unstable against one.", "The values with spin–orbit coupling rest on a further run, with no atom moved and the spins started along c. All the others leave it out.", "The hull is built from a list of measured and predicted phases of these elements, in the same method. Most of those were relaxed by a learned potential and then loosely by DFT, which in a few left the potential's cell as it was.", "The energies of the metals with a U, and of O₂, F₂ and Cl₂, each have a shift that is fitted to measured formation enthalpies.", "Our list of phases has no other structure of this formula, so none was compared.", "The relaxed crystal is itself among the listed phases, one from the Materials Project.", "r²SCAN can make the volume of a compound of divalent Eu 5% too small.", "Its gap is called direct or indirect in the zone of the magnetic cell, which is twice as large as the crystal's primitive cell and folds its bands. r²SCAN puts europium's filled 4f states too high, so the real gap may be much wider than r²SCAN's.", "The formation energy isn't corrected for spin–orbit coupling.", "With spin–orbit coupling a gap in r²SCAN+U is usually too narrow, so it needn't be nearer the real one than the gap without.", "r²SCAN+U can choose the wrong magnetic order, or give one to a crystal that really has none."], "caution": "Some of these results are doubtful; see the notes after them.", "values": {"formation_energy_eV_per_atom": -2.603, "energy_above_hull_meV_per_atom": 45, "band_gap_eV": 0.52, "gap_is_direct": false, "least_direct_gap_eV": 0.58, "density_g_per_cm3": 7.83, "volume_Å3_per_atom": 12.27, "magnetic_order": "antiferromagnetic", "kind_of_order_is_decided_in_this_method": true, "net_moment_μB_per_formula_unit": 0.0, "band_gap_with_spin_orbit_eV": 0.33, "dimensions_of_bonding": 3, "is_polar": false, "nearest_neighbours_Å": {"W–O": 1.91, "Ni–O": 2.03, "Eu–O": 2.79, "Sr–O": 2.79}, "neighbours": {"Sr": "12 O at 2.79 Å [SrO₁₂ cuboctahedron]", "Eu": "12 O at 2.79 Å [EuO₁₂ cuboctahedron]", "Ni": "6 O at 2.03 Å [NiO₆ octahedron]", "W": "6 O at 1.91 Å [WO₆ octahedron]", "O": "1 W at 1.91 Å, 1 Ni at 2.03 Å (W–O–Ni 180°), 2 Eu at 2.79 Å and 2 Sr at 2.79 Å"}, "shortest_distances_of_other_pairs_Å": {"Sr–Ni": 3.42, "Sr–W": 3.42, "Eu–Ni": 3.42, "Eu–W": 3.42, "Sr–Eu": 3.94, "Ni–W": 3.94}, "lowest_mixture_of_other_formulas": [{"formula": "Eu3WO7", "space_group": "Cmcm", "share_of_atoms": 0.367, "formation_energy_eV_per_atom": -3.066, "structure_is_by_analogy": true}, {"formula": "Sr2NiWO6", "space_group": "I4/m", "share_of_atoms": 0.333, "formation_energy_eV_per_atom": -2.628, "structure_is_from": "the Materials Project"}, {"formula": "SrWO4", "space_group": "I4_1/a", "share_of_atoms": 0.2, "formation_energy_eV_per_atom": -2.828, "structure_is_from": "the Materials Project"}, {"formula": "NiO", "space_group": "Fm-3m", "share_of_atoms": 0.067, "formation_energy_eV_per_atom": -1.234, "structure_is_from": "the Materials Project"}, {"formula": "Ni", "share_of_atoms": 0.033}], "energy_above_that_mixture_meV_per_atom": 45}, "structure": {"cell": {"a": 7.888}, "sites": [["Sr", "4a", 0, 0, 0], ["Eu", "4b", 0.5, 0.5, 0.5], ["Ni", "4c", 0.25, 0.25, 0.25], ["W", "4d", 0.75, 0.75, 0.75], ["O", "24g", 0.5073, 0.25, 0.25]], "relaxed_in": "r²SCAN+U (U = 2.4 eV on Ni and 3 eV on W)", "before_relaxation": {"source": "a calculated one from the Alexandria database", "space_group": "F-43m", "cell": {"a": 7.99}, "sites": [["Sr", "4a", 0, 0, 0], ["Eu", "4b", 0.5, 0.5, 0.5], ["Ni", "4c", 0.25, 0.25, 0.25], ["W", "4d", 0.75, 0.75, 0.75], ["O", "24g", 0.5064, 0.25, 0.25]]}}, "notes_on_the_results": {"notes": ["Through its 12 O, Sr shares faces with 6 Eu, 4 Ni and 4 W, and corners with 12 Sr. Through its 12 O, Eu shares faces with 6 Sr, 4 Ni and 4 W, and corners with 12 Eu. Through its 6 O, Ni shares faces with 4 Sr and 4 Eu, and corners with 6 W. Through its 6 O, W shares faces with 4 Sr and 4 Eu, and corners with 6 Ni.", "The formation energy is relative to fcc Sr (ferromagnetic in r²SCAN, unlike the real metal; the moments lower that metal by about 8 meV per Sr atom), distorted bcc Eu (antiferromagnetic in r²SCAN), Ni's fitted energy, W's fitted energy and O₂'s fitted energy.", "The lowest calculated mixture of competing phases rests on the fitted energy of Ni, with which that metal's compounds are usually off by 0.1 eV for each of its atoms, and seldom by over 0.3. Alloys and other metal-rich compounds of Ni are left out in r²SCAN+U, and one of them might lower the mixture.", "Going by its formulas, the lowest mixture of competing phases holds more trivalent Eu than the crystal does. r²SCAN binds that ion too weakly, and so puts the crystal too low against that mixture.", "Occupations of the d shells' natural orbitals, out of 1 for each spin, with U = 2.4 eV on Ni and 3 eV on W: Ni, majority 0.99 × 5 and minority 0.99 × 3, 0.14 × 2; W, majority 0.39 × 2, 0.37 × 2, 0.36 and minority 0.39 × 2, 0.35, 0.34 × 2."]}, "run_times": {"relaxation_and_ground_state": ["The learned potential PET-OMat, first guess at the structure, which DFT may not use (10 atoms): 9 s on 4 vCPUs (Intel Xeon).", "r²SCAN+U single point, 8 runs (spin-polarised): from 15 s (10 atoms, 4×4×4 k-mesh) to 46 s (20 atoms, 108 k-points, light settings) on 4 vCPUs (Intel Xeon), summing to 3.5 min.", "r²SCAN+U single point, 3 runs (spin-polarised): from 17 s (40 atoms, 54 k-points, light settings) to 25 s (20 atoms, 108 k-points, light settings) on 16 vCPUs (Intel Xeon), summing to 59 s.", "r²SCAN+U search for the lowest filling of the orbitals (10 atoms, 3×3×3 k-mesh, spin-polarised, light settings): 55 s on 4 vCPUs (Intel Xeon).", "r²SCAN+U relaxation (10 atoms, 6×6×6 k-mesh, spin-polarised, 5 steps): 36 s on 4 vCPUs (Intel Xeon).", "r²SCAN+U single point with band energies, 2 runs (20 atoms, 256 k-points, spin-polarised): 18 s (bands at 16 k-points) and 55 s (bands at 69 k-points) on 16 vCPUs (Intel Xeon).", "r²SCAN+U single point with band energies (20 atoms, 49 k-points, bands at 10 k-points, spin-polarised): 35 s on 4 vCPUs (Intel Xeon).", "r²SCAN+U+SOC single point with band energies, 2 runs (20 atoms, 49 k-points): 52 s (bands at 10 k-points) and 86 s (with a search for the band edges over many further k-points) on 16 vCPUs (Intel Xeon).", "Together these used 95 vCPU-minutes."]}}